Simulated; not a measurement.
{"formula": "BaCa2Al9", "space_group": "R-3m", "property": "core-level shift in X-ray photoemission", "of": {"line": "Ba 3d", "reference": "barium, in space group 229"}, "method": {"name": "r²SCAN without spin–orbit coupling, with a core electron lifted to the Fermi level on one atom in a supercell of 48 atoms, and the valence electrons relaxed (ΔSCF). Our own script subtracts the reference crystal's result", "program": "VASP 6.6.1", "known_error": "In our tests on 43 lines of metals it missed the measured shifts by 0.3 eV on average, and Pd's and Pt's in intermetallics were about 0.6 too high."}, "notes": ["A positive shift is a higher binding energy than the reference's. The initial-state part is from the level's depth in the ground state, and the screening part is positive where the hole is screened less well than in the reference. Satellites, vibrations and surfaces are left out.", "The level's depth is from the crystal's own cell, and the screening part from two runs of the supercell with the same settings, with the hole and without. There the hole's atom is a species of its own, and the others may have softer PAW files.", "The reference was calculated at its measured structure."], "values": {"binding_energy_from_the_fermi_level_eV": 778.91, "binding_energy_shift_eV": -1.59, "initial_state_part_eV": -1.77, "screening_part_eV": 0.18, "counted_from": "the Fermi level", "reference_counted_from": "the Fermi level"}, "structure": {"cell": {"a": 5.769, "c": 26.679}, "sites": [["Ba", "3a", 0, 0, 0], ["Ca", "6c", 0, 0, 0.1422], ["Al", "3b", 0, 0, 0.5], ["Al", "6c", 0, 0, 0.3358], ["Al", "18h", 0.1629, 0.8371, 0.2498]], "relaxed_in": "r²SCAN", "starting_structure": "a calculated one from the Alexandria database"}, "ground_state": {"method": "r²SCAN", "program": "our DFT code", "energy_above_hull_meV_per_atom": 41, "magnetic_order": "none"}, "run_times": {"this_property": ["VASP, r²SCAN ground state with its core levels, 2 runs: 29 s (1 atom, 15×15×15 k-mesh) and 65 s (12 atoms, 392 k-points) on 16 vCPUs.", "VASP, r²SCAN ΔSCF core-level binding energy from a ground state and a core-hole run, 2 runs (3×3×3 k-mesh): 3.9 min (48 atoms) and 5.8 min (27 atoms) on 16 vCPUs (AMD EPYC).", "Together these used 3.0 vCPU-hours.", "Its runs, timed or not, include those on its reference."]}}